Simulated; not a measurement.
{"reaction": "AsH2(iBu) → AsH + isobutane", "what": "Reductive elimination of H–iBu from isobutylarsine, in the gas", "ligands": {"iBu": "isobutyl"}, "about": "Each species is calculated as one uncharged molecule in vacuum, in its lowest form found, whatever its form in a real solid, liquid or vapour. Molecules are chosen to fill series, and some have never been made.", "series": ["Reductive elimination of H–iBu from MH2(iBu), in the gas", "Reductive elimination of H–X from AsH2X, in the gas"], "method": {"program": "The DFT code, in Gaussian basis sets, with all electrons and scalar relativity (X2C).", "structures": "Shapes, conformers and spins were searched with the learned potential OrbMol-v2. The lowest few of each spin were then relaxed in PBE0-D3(BJ), which also gave the harmonic vibrations. That used x2c-TZVPPall on C and H, and the energies' basis on other atoms.", "energies": "Single points on those structures, each with a search for lower electronic states, in x2c-TZVPPall (quadruple zeta from K on) with added diffuse functions, and with no counterpoise correction. Open shells are unrestricted, and so is a singlet where that lowers it. Each species has the spin that is lowest in ωB97M-V, which is the main method. ωB97M(2) is a double hybrid.", "CCSD(T)": "On restricted Hartree–Fock orbitals, in x2c-TZVPPall, plus MP2's change on going to x2c-QZVPPall with added diffuse functions. Hf to Hg instead have cc-pwCVTZ-PP and cc-pwCVQZ-PP, with core potentials. The valence is correlated, with any shells just under it, and the rest is frozen. It isn't extrapolated to a complete basis.", "thermal_terms": "An ideal gas at 1 bar, of rigid rotors with PBE0-D3(BJ)'s unscaled harmonic vibrations. The entropy of modes under about 100 cm⁻¹ is damped by Grimme's formula. Only one conformer counts, so entropies and free energies of floppy molecules are rough. All the methods share these terms, and the spin–orbit shift.", "charges_and_bond_orders": "Intrinsic charges and spin populations come from the DFT code's own form of intrinsic atomic orbitals, and bond orders are Wiberg–Mayer indices in similar orbitals.", "spin_orbit_coupling": "Only degenerate radicals' first-order lowering is counted, from their PBE0 orbitals, or for a free atom from the DFT code's built-in PBE atom."}, "check_against_measurements": "This reaction counts as unchecked, as the check had too few cases like it. On 16 measured enthalpies of reductive elimination (of H2, CH4, SiH4 or a halogen, mostly from groups 13 and 14), ωB97M-V is off by a mean of 11 kJ/mol (3.7%), and passes the marks that were set beforehand.", "check_of_the_search": "Of 139 random reactions that were searched again, with 2.5 times the effort and other random starts, 0 of 263 species and 2 of 32 saddles came out over 4 kJ/mol lower. The largest fall in a barrier was 41 kJ/mol (13%). The reaction enthalpies moved by a mean of 0.1 kJ/mol (0.04%). That leaves out 1 whose repeat hadn't ended.", "products_less_reactants": {"enthalpy_at_298_K_kJ_per_mol": {"ωB97M-V": 117.7, "PBE0-D3(BJ)": 124.1, "r²SCAN-D4": 119.6, "ωB97M(2)": 126.1, "CCSD(T)": 119.7}, "agreement": "The 5 values agree on its sign. They span 8 kJ/mol, or 7% of ωB97M-V's.", "its_parts_kJ_per_mol": {"ωB97M-V electronic energy": 117.9, "spin–orbit shift": -0.7, "PBE0-D3(BJ) zero-point energy": -3.6, "heating to 298 K": 4.0}, "PBE0-D3(BJ)_entropy_at_298_K_J_per_mol_K": 136, "ωB97M-V_Gibbs_energy_at_1_bar_kJ_per_mol": {"298 K": 77, "500 K": 49, "700 K": 21}, "D3(BJ)_dispersion's_part_of_PBE0's_value_kJ_per_mol": 10.2}, "barrier": {"path": "One step, in the reactant's spin, in which a hydrogen moves from the centre to the ligand, which leaves. No other mechanism was searched, and one may be faster. No saddle in the product's spin was searched, nor the crossing to it, so the real rate may be higher or lower by powers of ten.", "search": "It's the lowest found in 24 tries with the learned potential OrbMol-v2, refined in PBE0-D3(BJ). Only the potential's own saddle, which lies close by, was followed downhill to both sides.", "check_against_measurements": "This reaction counts as unchecked, as the check had too few cases like it. A check on 9 measured activation energies (of β-hydride elimination from alkyls of B, Al and Ga, and of the decay of SiH4, Si2H6 and GeH4) missed its marks, as only 5 gave a saddle in PBE0. With ωB97M-V added for such saddles, 9 of the same cases give one, and ωB97M-V is off by a mean of 10 kJ/mol (6.3%), and most on Si2H6, whose saddle lies under its products. Its changes between like molecules are 83% off, and too few are clear for a verdict.", "notes": ["The saddle is a singlet, and leads to products of that spin or to their complex. Reaching the triplet product needs a change of spin, and a saddle in that spin may lie lower."], "from_the_separate_reactants_to_the_saddle_without_tunnelling": {"enthalpy_at_298_K_kJ_per_mol": {"ωB97M-V": 195.7, "PBE0-D3(BJ)": 194.8, "r²SCAN-D4": 194.4, "ωB97M(2)": 199.5, "CCSD(T)": 199.0}, "agreement": "The 5 values agree on its sign. They span 5 kJ/mol, or 3% of ωB97M-V's.", "its_parts_kJ_per_mol": {"ωB97M-V electronic energy": 201.4, "spin–orbit shift": 0.0, "PBE0-D3(BJ) zero-point energy": -5.4, "heating to 298 K": -0.3}, "PBE0-D3(BJ)_entropy_at_298_K_J_per_mol_K": -1, "ωB97M-V_Gibbs_energy_at_1_bar_kJ_per_mol": {"298 K": 196, "500 K": 197, "700 K": 198}, "D3(BJ)_dispersion's_part_of_PBE0's_value_kJ_per_mol": 0.1}, "saddle_in_PBE0-D3(BJ)": {"imaginary_wavenumber_cm⁻¹": 347, "breaking": [{"bond": "As–H", "length_Å": 1.645, "order": 0.47}, {"bond": "As–C", "length_Å": 2.342, "order": 0.55}], "forming": [{"bond": "C–H", "length_Å": 1.288, "order": 0.48}], "moving_hydrogen's_intrinsic_charge_e": 0.16, "centre's_intrinsic_charge_e": -0.17, "atoms_Å": "As 0.000 0.000 0.000; H -1.508 0.208 0.036; H -0.104 -0.578 1.537; C 2.129 -2.061 1.895; C 0.906 -2.712 1.266; C 0.632 -4.077 1.886; C -0.324 -1.841 1.412; H 2.355 -1.098 1.432; H 3.007 -2.699 1.785; H 1.972 -1.891 2.964; H 1.094 -2.843 0.197; H 1.490 -4.739 1.752; H -0.237 -4.558 1.431; H 0.446 -3.988 2.960; H -1.185 -2.172 0.843; H -0.630 -1.781 2.467"}}, "rates": {"method": "Transition-state theory for this one path, with no tunnelling or recrossing. It's capped where the step or its reverse would outrun the collisions of hard spheres 5 Å across. No saddle in the product's spin was searched, nor the crossing to it, so the real rate may be higher or lower by powers of ten. It's the forward rate alone, in the high-pressure limit, so a small molecule at a reactor's pressure can be far slower, and a surface far faster. The rates aren't checked against measurements, and an error of 10 kJ/mol changes one 8-fold at 300 °C. The methods share their entropies, whose error can be tenfold too, and isn't in the spread.", "200 °C": {"log10_of_the_rate_per_s": {"ωB97M-V": -8.7, "PBE0-D3(BJ)": -8.6, "r²SCAN-D4": -8.5, "ωB97M(2)": -9.1, "CCSD(T)": -9.1}, "spread_across_methods_in_powers_of_ten": 0.6, "in_ωB97M-V": {"set_by": "the saddle", "ΔH_kJ_per_mol": 195, "log10_of_the_prefactor_of_exp(−ΔH/RT)_per_s": 12.8}}, "300 °C": {"log10_of_the_rate_per_s": {"ωB97M-V": -4.9, "PBE0-D3(BJ)": -4.8, "r²SCAN-D4": -4.7, "ωB97M(2)": -5.2, "CCSD(T)": -5.2}, "spread_across_methods_in_powers_of_ten": 0.5, "in_ωB97M-V": {"set_by": "the saddle", "ΔH_kJ_per_mol": 194, "log10_of_the_prefactor_of_exp(−ΔH/RT)_per_s": 12.8}}, "400 °C": {"log10_of_the_rate_per_s": {"ωB97M-V": -2.2, "PBE0-D3(BJ)": -2.1, "r²SCAN-D4": -2.1, "ωB97M(2)": -2.5, "CCSD(T)": -2.4}, "spread_across_methods_in_powers_of_ten": 0.4, "in_ωB97M-V": {"set_by": "the saddle", "ΔH_kJ_per_mol": 194, "log10_of_the_prefactor_of_exp(−ΔH/RT)_per_s": 12.9}}}, "species": [{"species": "AsH2(iBu)", "name": "isobutylarsine", "formula": "C4H11As", "spin": "singlet", "starts_relaxed": {"by the learned potential": 32, "by DFT, until clearly higher": 3}, "in_PBE0-D3(BJ)": {"bonds_to_the_centre": [{"ligand": "H", "count": 2, "distances_Å": {"As–H": 1.52}, "bond_order": 0.98, "relaxed_force_constant_N_per_m": 280, "ligand's_intrinsic_charge_e": -0.02}, {"ligand": "iBu", "count": 1, "distances_Å": {"As–C": 1.98}, "bond_order": 0.98, "relaxed_force_constant_N_per_m": 229, "ligand's_intrinsic_charge_e": -0.13}], "angles_degrees": {"C–As–H": [95, 97], "H–As–H": [92]}, "centre's_charge_e": {"intrinsic": 0.18, "Bader": 0.8}, "dipole_moment_D": 1.06, "highest_filled_level_eV": -7.17, "orbital_gap_eV": 6.87, "zero_point_energy_kJ_per_mol": 361.8, "entropy_at_298_K_J_per_mol_K": 364, "strongest_harmonic_infrared_bands_[cm⁻¹,km/mol]": [[2182, 106], [2194, 120], [3037, 47], [3110, 36], [3120, 89]], "atoms_Å": "As 0.000 0.000 0.000; H -1.415 0.498 0.243; H 0.546 0.848 1.137; C 2.201 -1.848 1.725; C 1.034 -2.537 1.033; C 0.745 -3.885 1.680; C -0.220 -1.672 1.038; H 2.473 -0.912 1.232; H 3.086 -2.487 1.730; H 1.948 -1.616 2.764; H 1.317 -2.716 -0.012; H 1.624 -4.533 1.652; H -0.073 -4.402 1.174; H 0.460 -3.755 2.728; H -1.046 -2.204 0.561; H -0.524 -1.439 2.060"}}, {"species": "AsH", "name": "arsenic monohydride", "formula": "HAs", "spin": "triplet", "⟨S²⟩_in_ωB97M-V": 2.004, "spins_tried": ["singlet", "triplet"], "starts_relaxed": {"by the learned potential": 18, "by DFT, until clearly higher": 2}, "in_PBE0-D3(BJ)": {"bonds_to_the_centre": [{"ligand": "H", "count": 1, "distances_Å": {"As–H": 1.528}, "bond_order": 1.0, "relaxed_force_constant_N_per_m": 274, "ligand's_intrinsic_charge_e": -0.01}], "centre's_charge_e": {"intrinsic": 0.01, "Bader": 0.28}, "centre's_intrinsic_spin_population": 2.05, "dipole_moment_D": 0.14, "highest_filled_level_eV": -6.99, "orbital_gap_eV": 4.14, "zero_point_energy_kJ_per_mol": 12.9, "entropy_at_298_K_J_per_mol_K": 208, "strongest_harmonic_infrared_bands_[cm⁻¹,km/mol]": [[2162, 119]], "atoms_Å": "As 0.000 0.000 0.000; H -1.428 -0.419 0.349"}}, {"species": "isobutane", "name": "isobutane", "formula": "C4H10", "smiles": "CC(C)C", "spin": "singlet"}], "run_times": ["search over shapes, conformers and spins, with the learned potential OrbMol-v2, 3 runs (2 to 16 atoms): 13 to 78 s each on 4 vCPUs (AMD EPYC).", "PBE0-D3(BJ) relaxations and vibrations, in the DFT code (16 atoms): 209 s on 8 vCPUs (AMD EPYC).", "single points in four functionals, with PBE0's charges and bond orders, in the DFT code, 2 runs (16 atoms): 59 to 149 s each on 8 vCPUs (AMD EPYC).", "PBE0-D3(BJ) relaxations and vibrations, in the DFT code, 2 runs (2 to 14 atoms): 11 to 44 s each on 4 vCPUs (AMD EPYC).", "single points in four functionals, with PBE0's charges and bond orders, in the DFT code, 2 runs (2 to 14 atoms): 10 to 52 s each on 4 vCPUs (AMD EPYC).", "CCSD(T) in a triple-zeta basis, and MP2 in a quadruple-zeta one, in the DFT code, 3 runs (14 to 16 atoms): 26 to 108 s each on 16 vCPUs (AMD EPYC).", "CCSD(T) in a triple-zeta basis, and MP2 in a quadruple-zeta one, in the DFT code (2 atoms): 4 s on 4 vCPUs (AMD EPYC).", "search for the saddle point, with the learned potential OrbMol-v2 (16 atoms): 155 s on 4 vCPUs (AMD EPYC).", "PBE0-D3(BJ) saddle search and vibrations, in the DFT code (16 atoms): 99 s on 8 vCPUs (AMD EPYC)."]}